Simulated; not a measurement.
{"formula": "Sb6O7(SO4)2", "space_group": "Ccc2", "property": "surface energy and band edges", "of": {"face": "(1 0 0)", "termination": "O, with O at 0.25 Å, S at 0.93 Å, SbO at 1.63 Å, O at 1.96 Å, O at 2.48 Å, O at 3.54 Å, Sb at 4.09 Å, Sb at 4.30 Å and O at 5.31 Å beneath it as cut"}, "method": {"name": "r²SCAN on a slab, with HSE06 for the band edges that are marked so", "program": "dft", "known_error": "In our tests on ten faces, ionisation energies were on average 0.4 eV off in HSE06 and 0.8 in r²SCAN, and up to 1.1 and 1.7 too low (MgO), and seven faces' affinities 0.3 and 0.4 eV off on average, and up to 0.9 and 1.2; the surface energy is untested."}, "notes": ["The band edges are the crystal's own, and leave out the face's states in the gap.", "The cut isn't flat, but goes round some atoms.", "The cut breaks 3.6 Sb–O (2.38 Å) bonds per nm², besides 3.6 Sb–O (2.88 Å) contacts, for the two new faces together.", "The slab is bare and stoichiometric. A learned potential (PET-OMat) chose its cut and starting positions, from which r²SCAN relaxed it, with its middle held. A reconstruction may have been missed.", "The values leave out spin–orbit coupling.", "The remaining notes are on the crystal's structure and ground state.", "The gap in r²SCAN is typically 20 to 30% too narrow, by our tests."], "structure": {"cell": {"a": 12.192, "b": 18.908, "c": 5.911}, "sites": [["Sb", "8d", 0.0905, 0.2084, 0], ["Sb", "8d", 0.1081, 0.0663, 0.366], ["Sb", "8d", 0.1901, 0.4343, 0.9782], ["O", "4a", 0, 0, 0.225], ["O", "8d", 0.0075, 0.1656, 0.2669], ["O", "8d", 0.0566, 0.2863, 0.5877], ["O", "8d", 0.077, 0.414, 0.5368], ["O", "8d", 0.1531, 0.1025, 0.046], ["O", "8d", 0.1906, 0.332, 0.3209], ["O", "8d", 0.2175, 0.3463, 0.7245], ["O", "8d", 0.24, 0.0012, 0.2562], ["S", "8d", 0.1328, 0.3458, 0.5343]], "relaxed_in": "r²SCAN", "starting_structure": "a measured one from the Crystallography Open Database", "slab": {"atoms": 138, "thickness_A": 18.3, "surface_cell": {"a": 5.91, "b": 18.91, "gamma": 90.0}}}, "values": {"surface_energy_J_per_m2": 0.32, "ionisation_energy_eV": 8.3, "electron_affinity_eV": 4.46, "ionisation_energy_hse06_eV": 8.84, "electron_affinity_hse06_eV": 4.28, "gap_at_face_eV": 3.17, "filled_surface_states_above_valence_top_eV": 0.45, "empty_surface_states_below_conduction_bottom_eV": 0.21, "tensile_surface_stress_averaged_over_directions_N_per_m": -0.1, "outer_atoms_move_out_from_slab_middle_A": {"O": -0.42}}, "ground_state": {"method": "r²SCAN", "program": "dft", "energy_above_hull_meV_per_atom": 0, "magnetic_order": "none"}, "run_times": {"this_property": ["The learned potential PET-OMat, first guess at the structure, which DFT may not use (46 atoms): 13 s on 4 vCPUs (AMD EPYC).", "The learned potential PET-OMat, screening and relaxations of candidate slabs, 4 runs: from 2.8 min (at most 128 atoms, 1 face) to 21 min (at most 200 atoms, 8 faces) on 16 vCPUs (AMD EPYC), summing to 40 min.", "r²SCAN relaxation in a fixed cell, 6 runs (cell with vacuum): from 48 s (46 atoms, 6 k-points, 11 steps) to 95 s (138 atoms, 6 k-points, 7 steps) on 16 vCPUs (AMD EPYC), summing to 7.2 min.", "r²SCAN single point, 10 runs: from 14 s (46 atoms, 6 k-points, cell with vacuum) to 1.8 min (138 atoms, 8 k-points, cell with vacuum) on 16 vCPUs (AMD EPYC), summing to 6.4 min.", "r²SCAN single point, 2 runs (46 atoms, 24 k-points): 49 to 53 s each on 4 vCPUs (AMD EPYC).", "r²SCAN single point with band energies, 3 runs (8 k-points, cell with vacuum): from 2.0 min (92 atoms, bands at 18 k-points) to 4.2 min (138 atoms, bands at 13 k-points) on 16 vCPUs (AMD EPYC), summing to 9.8 min.", "r²SCAN single point with band energies, 2 runs (46 atoms, 12 k-points, bands at 1 k-point): 27 to 31 s each on 4 vCPUs (AMD EPYC).", "HSE06 single point with band energies (46 atoms, 12 k-points, bands at 1 k-point): 27 s on 32 vCPUs (AMD EPYC).", "HSE06 single point, 3 runs (cell with vacuum): from 1.8 min (46 atoms, 6 k-points) to 3.7 min (92 atoms, 3 k-points) on 16 vCPUs (AMD EPYC), summing to 7.7 min.", "Together these used 19 vCPU-hours.", "These runs were for 3 cuts of its faces together."]}}